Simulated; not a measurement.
{"formula": "Cs2YMg3F12", "space_group": "R-3m", "property": "relaxed structure and formation energy", "method": {"name": "r²SCAN", "program": "dft", "known_error": "On oxides and halides in our tests, it missed measured formation enthalpies by 0.07 eV per atom and volumes by 1% on average. Its competing phases and elements may have used any of our builds. Put on one zero, their energies agreed within 0.13 meV per atom in nine of ten, but about one magnetic run in fifty ended in another state."}, "notes": ["A learned potential took the relaxation's first steps, and DFT finished it. No distortion of lower symmetry was looked for, except any that an order of spins or orbitals brings, so the crystal may be unstable against one.", "The hull is built from a list of measured and predicted phases of these elements, in the same method. Most of those were relaxed by a learned potential and then loosely by DFT, which in a few left the potential's cell as it was.", "In our tests the cohesive energies of 22 transition metals missed by 0.4 eV per atom on average, and a compound carries its elements' errors in proportion.", "The states at the Fermi level are averaged over about 0.1 eV.", "A label such as F1 counts that element's sites, in the structure's order.", "The formation energy is relative to bcc Cs, hcp Y (ferromagnetic in r²SCAN, unlike the real metal; the moments lower that metal by about 40 meV per Y atom), hcp Mg and F₂ molecules.", "Our list of phases has no other structure of this formula, so none was compared.", "r²SCAN can give a metal moments that are too large, or that the real one lacks, and can choose the wrong order."], "caution": "Some of these results are doubtful; see the notes after them.", "values": {"formation_energy_eV_per_atom": -3.546, "energy_above_hull_meV_per_atom": 51, "cohesive_energy_eV_per_atom": 4.72, "band_gap_eV": 0.0, "states_at_fermi_level_per_eV_per_atom": 0.51, "unenhanced_sommerfeld_coefficient_mJ_per_K2_per_mol_of_atoms": 1.19, "density_g_per_cm3": 3.65, "volume_Å3_per_atom": 16.58, "magnetic_order": "ferromagnetic", "kind_of_order_is_decided_in_this_method": false, "net_moment_μB_per_formula_unit": 1.0, "dimensions_of_bonding": 3, "is_polar": false, "nearest_neighbours_Å": {"Mg–F": 1.96, "Y–F": 2.17, "Cs–F": 3.23}, "neighbours": {"Cs": "15 F at 3.23 to 3.74 Å [3 more F at 4.15 Å]", "Y": "6 F at 2.17 Å [YF₆ octahedron, angles 86 to 94°]", "Mg": "6 F (4 at 1.96 and 2 at 1.99 Å) [MgF₆ octahedron]", "F1": "2 Mg at 1.96 Å (144° apart) and 2 Cs at 3.28 and 3.60 Å", "F2": "1 Mg at 1.99 Å, 1 Y at 2.17 Å and 3 Cs (1 at 3.23 and 2 at 3.74 Å)"}, "shortest_distances_of_other_pairs_Å": {"Mg–Mg": 3.72, "Y–Mg": 3.78}, "lowest_mixture_of_other_formulas": [{"formula": "MgF2", "space_group": "P4_2/mnm", "share_of_atoms": 0.333, "formation_energy_eV_per_atom": -3.835, "structure_is_from": "the Materials Project"}, {"formula": "Cs7Mg6F19", "space_group": "C2/m", "share_of_atoms": 0.296, "formation_energy_eV_per_atom": -3.472, "structure_is_by_analogy": true}, {"formula": "CsY3F10", "space_group": "P6_3mc", "share_of_atoms": 0.259, "formation_energy_eV_per_atom": -4.297, "structure_is_by_analogy": true}, {"formula": "CsF3", "space_group": "R-3m", "share_of_atoms": 0.111, "formation_energy_eV_per_atom": -1.58, "structure_is_from": "our own calculations"}], "energy_above_that_mixture_meV_per_atom": 51}, "structure": {"cell": {"a": 7.438, "c": 18.691}, "sites": [["Cs", "6c", 0, 0, 0.3839], ["Y", "3a", 0, 0, 0], ["Mg", "9d", 0.5, 0, 0.5], ["F", "18h", 0.1267, 0.8733, 0.18], ["F", "18h", 0.1426, 0.8574, 0.9383]], "relaxed_in": "r²SCAN", "before_relaxation": {"source": "a calculated one from the Alexandria database", "space_group": "R-3m", "cell": {"a": 7.56, "c": 18.962}, "sites": [["Cs", "6c", 0, 0, 0.3834], ["Y", "3a", 0, 0, 0], ["Mg", "9d", 0.5, 0, 0.5], ["F", "18h", 0.1267, 0.8733, 0.1804], ["F", "18h", 0.1417, 0.8583, 0.9383]]}}, "notes_on_the_results": {"notes": ["Through its 6 F, Y shares corners with 6 Mg. Through its 6 F, Mg shares corners with 2 Y and 4 Mg (Mg–F–Mg 144°). That count leaves out Cs.", "The magnetic order is undecided, since a rougher run with opposed spins, which are slight within the atomic spheres, ended near or below parallel spins and wasn't followed up.", "Its Fermi level lies about 0.1 eV below a gap of about 7.6 eV, with 1 hole between them for every 18 atoms. The crystal's carriers and moments are those of holes in its anions' p bands. A functional without exact exchange spreads such holes too far, and so can a hybrid on the same symmetric structure. A real crystal would probably trap them, on single anions or in bonds between two, and not be a magnetic metal."]}, "run_times": {"relaxation_and_ground_state": ["The learned potential PET-MAD, first guess at the structure, which DFT may not use (18 atoms): 14 s on 4 vCPUs (AMD EPYC).", "r²SCAN single point, 5 runs (18 atoms): from 12 s (3×3×3 k-mesh, spin-polarised) to 36 s (4×4×4 k-mesh, spin-polarised, light settings) on 4 vCPUs, summing to 1.8 min.", "r²SCAN single point, 13 runs: from 7 s (18 atoms, 4×4×4 k-mesh, spin-polarised, light settings) to 1.9 min (36 atoms, 216 k-points, spin-polarised) on 16 vCPUs, summing to 5.7 min.", "r²SCAN relaxation, 3 runs: from 11 s (18 atoms, 5×5×5 k-mesh, 5 steps) to 5.4 min (36 atoms, 216 k-points, spin-polarised, 5 steps) on 16 vCPUs (Intel Xeon), summing to 6.0 min.", "r²SCAN single point with band energies, 2 runs (18 atoms, 432 k-points, spin-polarised): 19 s (bands at 26 k-points) and 39 s (bands at 101 k-points) on 16 vCPUs (Intel Xeon).", "Together these used 3.5 vCPU-hours."]}}